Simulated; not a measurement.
{"formula": "LaCu", "space_group": "Pnma", "property": "electric field gradients and quadrupole couplings", "method": {"name": "r²SCAN", "program": "dft", "known_error": "In our tests on 74 crystals, 83 quadrupole couplings of various elements lay typically 10% from the measured ones, and within 25% four times in five, though small ones can be far off."}, "notes": ["The gradients are for atoms at rest. Vzz is the tensor's principal value of largest size. A coupling is the size of eQVzz/h, for the isotope's tabulated quadrupole moment Q (Stone, IAEA, INDC(NDS)-0833, 2021)."], "caution": "Some of these results are doubtful; see the notes after them.", "values": {"sites": {"La": {"Vzz_1e21_V_per_m2": 8.15, "asymmetry": 0.24, "isotope": "139La", "quadrupole_coupling_size_MHz": 40.6, "highest_NQR_line_MHz": 8.64}, "Cu": {"Vzz_1e21_V_per_m2": -6.39, "asymmetry": 0.21, "Vzz_axis": "along b", "isotope": "63Cu", "quadrupole_coupling_size_MHz": 34.0, "highest_NQR_line_MHz": 17.1}}}, "structure": {"cell": {"a": 7.668, "b": 4.617, "c": 5.555}, "sites": [["La", "4c", 0.1749, 0.25, 0.0934], ["Cu", "4c", 0.0321, 0.25, 0.5961]], "relaxed_in": "r²SCAN", "starting_structure": "a calculated one from the Materials Project"}, "ground_state": {"method": "r²SCAN", "program": "dft", "energy_above_hull_meV_per_atom": 0, "magnetic_order": "none"}, "notes_on_the_results": {"notes": ["By Löwdin's projections, Cu's d orbitals hold 9.69 electrons, and dxy + dx²−y² − (dxz + dyz)/2 − dz² is −0.01, with z along the axis of Vzz. These counts move charge from anions to cations, so they compare only between sites with like neighbours, and to about 0.03 electron. A positive imbalance makes Vzz more positive, but uneven p orbitals, which aren't counted, often outweigh it.", "At La, a coarser mesh of k-points may change the gradient by up to a quarter, or by 0.04 × 10²¹ V/m² where it is small."]}, "run_times": {"this_property": ["r²SCAN single point with electric field gradients, 2 runs (8 atoms): 9 s (980 k-points) and 15 s (2,002 k-points) on 16 vCPUs (AMD EPYC).", "r²SCAN single point (8 atoms, 448 k-points): 25 s on 4 vCPUs (AMD EPYC).", "Together these used 8.1 vCPU-minutes."]}}